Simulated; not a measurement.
{"step": "BH* → B* + H*", "face": "Ru(0001)", "about": "Part of a network of reactions for the thermal atomic layer deposition of Ru on itself. The slab was cut from the crystal at rev-vdW-DF2's lattice (a = 2.711, c = 4.276 Å), and is 6.4 Å thick, with its lowest 50% of atoms held. In rev-vdW-DF2's tests of this slab with Cl, CO and an adatom, a finer k-mesh than the energies' moved an energy of adsorption by up to 0.01 eV (0.5%), a wider cell (where the site was the same) by 0.01 eV (0.6%), and more held layers by 0.07 eV (3.3%), where the percentages are of those energies' mean size.", "method": "Plane-wave PAW DFT in our DFT code. rev-vdW-DF2 made the structures and vibrations, from starts that learned potentials proposed, and r²SCAN+rVV10, optB88-vdW and RPBE are single points on those structures. optB88-vdW is close kin to rev-vdW-DF2, so their agreement shows little, and RPBE has no dispersion, so it binds large fragments too weakly. A star marks what is adsorbed. Each fragment is alone in its cell on a clean face, where a film that grows is crowded and rough. Energies are electronic, with no zero-point energy unless they say so. The slab is Ru64, with its lowest 32 atoms held, in a cell of 1.02 nm² by 22.5 Å, with a dipole correction. Its k-mesh is 2×2 shifted for structures and 3×3 shifted for energies, which are extrapolated from a Gaussian smearing of 0.2 eV. Each energy had a search for lower electronic states. rev-vdW-DF2's also tested for a magnet, and the other methods have spin only where it found one. Wavenumbers are with the slab held still, so by the reduced mass the stretch of a bond to one of its atoms is too low, by up to about half where that atom is much the lighter. Reactants and products are each at their lowest found, and apart, from runs that aren't among those timed here. Atoms count as bonded within 1.22 times the sum of their covalent radii plus 0.1 Å, and hollows of different stacking aren't told apart.", "search": "The learned potential PET-MAD began 18 scans and 40 guesses with the bonds half made, and refined the lowest, which it also tried at 24 other places. Another learned potential climbed from 32 copies of the lowest tops. DFT tried 2 of the lowest paths, and a lower one may exist. Moves between sites and conformers are taken to be faster than the step. One calculator jumped between all these structures, which is the likely cause of any warning on its trajectory's energy.", "known_errors": ["Against 15 barriers of small molecules on Ru, Rh, Ir and NiAl, derived from measurements (three are those of functionals that match molecular beams, one of them RPBE), the mean absolute error was 0.41 eV (46% of the mean size) in rev-vdW-DF2, 0.50 (55%) in r²SCAN+rVV10, 0.35 (39%) in optB88-vdW and 0.16 (18%) in RPBE. On average rev-vdW-DF2 put the 7 from the gas 0.56 eV (77%) too low, the 5 splittings on the surface 0.29 eV (31%) too low and the 3 recombinations 0.28 eV (22%) too high. In rev-vdW-DF2, 29 differences between them of over 0.2 eV (0.87 on average) were 58% off, and 86% had the right sign. So rev-vdW-DF2 missed our pass mark (0.2 eV and 25%, with differences under 50% off and 85% right in sign). RPBE met it. Trends between faces are barely tested. No measured case had a halogen, a precursor or a large ligand, or was on Mo or a silicide.", "A random 162 steps were searched again on PET-MAD alone, about three times as hard and from another seed. In rev-vdW-DF2 its top was over 0.1 eV lower (about 14% of a typical barrier) in 24, and that much higher in 11. Only 10 of the lower ones were converged saddles that lead to the products, and those were at most 0.5 eV lower.", "As a test of the program alone, VASP made r²SCAN+rVV10 single points on the same structures for 1099 steps of smaller fragments without spin. Its barriers differed from our DFT code's by a mean 0.004 eV (0.6% of their mean size), and by at most 0.03."], "outcome": "The top is a saddle that was converged on DFT's forces, with a negative curvature along its mode. DFT relaxations from its two sides gave the structures before and after it. Those could stop at 0.05 eV/Å, so either may be a shelf and no true minimum.", "top_above_the_reactants_eV": {"rev-vdW-DF2": 0.29, "r²SCAN+rVV10": 0.2, "optB88-vdW": 0.36, "RPBE": 0.38, "range": "0.18 eV, 59% of their mean size (0.16 eV without RPBE)"}, "reaction_energy_eV": {"rev-vdW-DF2": -0.09, "r²SCAN+rVV10": -0.19, "optB88-vdW": 0.0, "RPBE": 0.02, "range": "0.21 eV, of values near zero (0.19 eV without RPBE)", "signs": "too near zero to tell"}, "rates": {"about": "By transition-state theory, at kT/h over the highest in free energy of the top and the two sides, with no tunnelling, diffusion or count of equivalent paths. Where two fragments meet, a constant is per site, and is to be multiplied by both coverages. The adsorbate's atoms vibrate harmonically on a rigid slab, with imaginary modes and those under 50 cm⁻¹ raised to that, which understates the entropy of what is loosely bound.", "°C": [200, 300, 400], "forward": {"rev-vdW-DF2_zero_point_change_to_the_top_eV": -0.06, "rev-vdW-DF2_prefactor_over_the_top_at_300_°C_per_s": "6.0e+12", "log10_rate_constant_per_s": {"rev-vdW-DF2": [10.3, 10.7, 11.1], "r²SCAN+rVV10": [11.2, 11.5, 11.7], "optB88-vdW": [9.5, 10.1, 10.5], "RPBE": [9.3, 9.9, 10.4], "range": [1.9, 1.6, 1.3], "range_without_RPBE": [1.7, 1.4, 1.2]}}, "backward": {"rev-vdW-DF2_zero_point_change_to_the_top_eV": -0.03, "rev-vdW-DF2_prefactor_over_the_top_at_300_°C_per_s": "1.5e+13", "log10_rate_constant_per_s": {"rev-vdW-DF2": [9.4, 10.1, 10.6], "r²SCAN+rVV10": [9.2, 9.9, 10.5], "optB88-vdW": [9.5, 10.2, 10.7], "RPBE": [9.6, 10.3, 10.8], "range": [0.4, 0.4, 0.3], "range_without_RPBE": [0.3, 0.3, 0.2]}}}, "in_rev-vdW-DF2": {"apart": {"BH*": "B to 3 Ru", "B*": "B to 3 Ru", "H*": "H to 3 Ru"}, "along_the_path": {"before": {"eV_against_the_top_on_the_structures_mesh": -0.27, "parting_B1–H2_Å": 1.31, "bonded": "B to 3 Ru; H to 1 Ru"}, "top": {"eV_against_the_top_on_the_structures_mesh": 0.0, "parting_B1–H2_Å": 1.97, "bonded": "B to 3 Ru; H to 1 Ru"}, "after": {"eV_against_the_top_on_the_structures_mesh": -0.36, "parting_B1–H2_Å": 3.21, "bonded": "B to 3 Ru; H to 3 Ru"}}, "at_the_top": {"bonds_to_the_slab_Å": {"B1–Ru(s)": [2.0, 2.03, 2.03], "H2–Ru(s)": [1.65]}, "bader_charge_e": -0.04, "bader_charges_e": {"B1": 0.08, "H2": -0.12}, "work_function_eV": {"clean": 5.3, "with_it": 5.32}, "d_band_centre_of_the_bonded_atoms_when_clean_eV": -1.46, "largest_move_of_a_slab_atom_Å": 0.13, "wavenumbers_cm-1": "483i 318 424 451 563 1833", "structure_Å": "B1 0.00 0.00 1.21; H2 -0.01 1.91 1.70; Ru(s) -1.44 -0.85 0.06; Ru(s) 1.44 -0.85 0.06; Ru(s) 0.00 1.65 0.07"}}, "run_times": ["a search for a fragment's poses with the learned potential PET-MAD (66 atoms): 99 s on 16 vCPUs (AMD EPYC).", "a search for a step's saddles with the learned potential PET-MAD (66 atoms): 430 s on 16 vCPUs (AMD EPYC).", "rev-vdW-DF2 search for a saddle and its ends in our DFT code, with the learned potential PET-MAD choosing the steps (66 atoms): 1,247 s on 16 vCPUs (Intel Xeon).", "rev-vdW-DF2 relaxation of a slab in our DFT code (64 atoms): 29 s on 16 vCPUs (AMD EPYC).", "rev-vdW-DF2 single point on a slab in our DFT code, with a search for lower electronic states, 3 runs (64 to 66 atoms): 16 to 310 s each on 16 vCPUs (AMD EPYC).", "r²SCAN+rVV10 single point on a slab in our DFT code, with a search for lower electronic states, 2 runs (64 to 66 atoms): 105 to 130 s each on 16 vCPUs (AMD EPYC).", "optB88-vdW single point on a slab in our DFT code, with a search for lower electronic states, 2 runs (64 to 66 atoms): 32 to 87 s each on 16 vCPUs (AMD EPYC, Intel Xeon).", "RPBE single point on a slab in our DFT code, with a search for lower electronic states, 2 runs (64 to 66 atoms): 24 to 42 s each on 16 vCPUs (AMD EPYC).", "searches for saddles and their ends with a learned potential, and not DFT (66 atoms): 15 s on one shared H100.", "rev-vdW-DF2 force constants of an adsorbate by finite differences in our DFT code (66 atoms): 102 s on 16 vCPUs (AMD EPYC)."]}